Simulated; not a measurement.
{"material": "amorphous SiO₂/largely crystalline HfO₂ with an oxide layer of 75% La and 25% P", "family": "dipole layers between amorphous silica and largely crystalline hafnia", "design": {"dopant": "La", "codopant": "P", "share": 25}, "added_cations_1e14_per_cm2": {"La": 5.44, "P": 1.81}, "method": "Learned potentials made this structure. NEP89 quenched the two films, and PET-MAD relaxed them, and then, with every mass set to 25 u, melted the middle of the stack at 5000 K, held it at 3200 K for 4.5 ps, cooled it to 1400 K in 9 ps and then to 100 K, and relaxed it. r²SCAN at 500 eV (PAW, Γ point, dipole correction) then relaxed it for up to 12 steps, towards 0.12 eV/Å. Atoms tagged 0 stayed where the potentials put them, and those tagged 2 moved as one body. The undoped stacks' and crystalline oxides' values were calculated beforehand in the DFT code, with the same PAW files. A threshold shift is the vacuum step of a blank, which is the same stack with a layer of HfO₂, less this stack's. In trials with P alone, no chain of bonds joined the silica to the hafnia in 3 of 16 cells. The shift of such a cell is that of two separate faces with the oxide between them, and not of a bonded gate stack.", "check_against_measurements": "This method missed its check: for six elements, differences between mean shifts were 0.32 V off, where 0.25 was allowed and predicting no change gives 0.44. That supports a large change's direction, and not its size. The other quantities are unchecked. No measured shift was compared for P.", "limits": "There is no silicon channel, gate metal or fixed charge, and the layer was put at the interface by hand. The potentials have no explicit long-range electrostatics. PET-MAD's energies favour large dipoles more than r²SCAN's do, so it probably exaggerates differences between layers. The slab's free faces can set its gap. The melt's height is fixed by an assumed volume for each oxide, which the added thickness mostly repeats.", "note": "This is one small glass. Its step scatters from glass to glass by 0.6 to 1.2 V, depending on the layer, so only the mean of many is a prediction. A state's shares are as the DFT code divides it among the atoms, and another division would give other shares.", "zero_of_the_shifts": "The blank only adds HfO₂ to HfO₂, which should shift nothing, yet its vacuum step lies 0.26 ± 0.05 V from that of the stack with no layer, for an unknown cause. So the zero of these shifts is unsure by about that much, and those from the blank were mostly more negative than the measured ones.", "threshold_shift_of_all_cells_V": {"mean": -0.515, "standard_error": 0.074, "cells": 128, "mean_from_the_stack_with_no_layer": -0.25}, "r2SCAN": {"vacuum_step_hafnia_less_silica_eV": -2.398, "slab_gap_eV": 3.96, "highest_filled_state_shares": {"Si": 0.03, "O": 0.92, "Hf": 0.0, "La": 0.05, "P": 0.0}, "lowest_empty_state_shares": {"Si": 0.0, "O": 0.38, "Hf": 0.61, "La": 0.0, "P": 0.0}, "threshold_shift_V": 0.704, "largest_force_left_eV_per_angstrom": 0.09, "dopants": {"La": {"effective_coordination_number": 5.68, "oxygen_bond_angstrom": 2.427, "share_of_its_oxygens_on_Si": 0.52, "share_of_its_oxygens_on_Hf": 0.48}, "P": {"effective_coordination_number": 3.97, "oxygen_bond_angstrom": 1.539, "share_of_its_oxygens_on_Si": 0.12, "share_of_its_oxygens_on_Hf": 0.38}}, "Si_O_Si_bridges": 40, "oxygens_on_one_Si": 17, "O_O_bonds": 0}, "structure_from_the_learned_potentials": {"cell_angstrom": [10.5, 10.5, 30.0], "elements": "Si O O O O O Si O O O O O Si Si O Si O O O Si O O O Si O Si Si Si O O Si Si O Si Si Si O O O Si Si O Si O O Si O O O O O Si O Si O O O O Si O Si O Si O O O O O O O O O O O O O O O Hf Hf O O O O O Hf Hf Hf Hf O O O O O O O Hf O Hf Hf O Hf O Hf Hf O O O O O Hf O O O O O O Hf O O O Hf O O Hf Hf O Hf O O Hf O Hf Hf O Hf O O O O O O Hf Hf O La O La O O La O O O P La O O O La O P O O O La", "tags": "1101111100111111100001001000011101100010000010000010101010100010111001111112221212212121112122112122222122211121121221121211111222122122111222111111111111111111111111", "positions_angstrom": [[0.698, 1.065, 11.566], [1.141, 7.348, 12.528], [5.498, 1.942, 7.934], [5.556, 7.651, 12.085], [10.03, 0.507, 12.535], [3.708, 7.635, 10.168], [2.513, 6.748, 9.584], [1.742, 9.293, 14.27], [8.62, 5.064, 6.834], [3.021, 6.167, 8.14], [1.952, 0.126, 11.142], [1.262, 4.771, 13.175], [4.989, 8.403, 10.759], [1.03, 7.835, 14.051], [4.938, 7.781, 16.097], [6.464, 7.17, 16.034], [6.743, 0.709, 15.759], [2.45, 4.68, 5.931], [6.457, 4.384, 8.163], [3.416, 8.642, 6.395], [3.221, 0.674, 7.574], [8.231, 5.861, 9.414], [1.993, 8.897, 7.191], [6.089, 3.212, 7.112], [6.572, 5.776, 16.89], [8.752, 9.887, 7.456], [2.376, 6.126, 6.626], [6.188, 8.374, 7.946], [5.011, 3.895, 6.108], [3.824, 1.619, 10.036], [1.09, 5.804, 11.96], [3.524, 0.63, 11.305], [9.232, 0.253, 6.157], [8.493, 5.532, 10.988], [10.471, 0.284, 17.772], [0.744, 7.982, 7.718], [3.233, 3.182, 7.927], [9.786, 8.64, 7.629], [1.139, 7.582, 9.251], [7.53, 5.58, 7.95], [8.826, 3.444, 6.735], [0.48, 1.343, 7.774], [0.002, 1.269, 6.215], [3.533, 9.895, 5.365], [2.162, 5.668, 10.742], [3.462, 3.5, 6.328], [7.404, 2.807, 6.264], [4.726, 8.61, 7.328], [8.807, 0.345, 8.776], [3.287, 2.171, 5.421], [6.825, 6.919, 14.445], [3.953, 1.818, 8.476], [1.281, 2.371, 12.304], [2.821, 0.724, 5.968], [1.808, 6.836, 15.074], [9.991, 2.781, 5.808], [3.811, 1.413, 12.661], [9.069, 2.975, 8.277], [6.967, 7.593, 12.921], [6.768, 6.92, 7.528], [9.789, 1.638, 8.835], [0.836, 6.633, 6.788], [1.977, 9.919, 15.751], [7.237, 9.408, 7.282], [4.518, 9.876, 11.166], [10.382, 1.777, 10.311], [8.922, 0.029, 18.363], [3.229, 7.18, 5.714], [1.272, 0.677, 5.454], [8.058, 4.091, 11.521], [7.403, 8.35, 16.741], [6.102, 8.492, 9.565], [1.394, 7.054, 20.076], [8.873, 5.301, 20.98], [8.917, 3.944, 18.865], [10.047, 5.44, 24.586], [1.99, 5.446, 24.625], [7.558, 3.698, 22.817], [2.72, 2.166, 18.707], [0.842, 0.191, 24.206], [7.194, 3.045, 16.511], [10.084, 3.69, 22.628], [1.991, 8.94, 24.625], [3.904, 4.98, 16.043], [4.792, 5.452, 24.567], [10.229, 10.427, 20.515], [3.422, 8.945, 23.091], [9.995, 3.673, 20.511], [2.238, 5.488, 19.361], [1.405, 9.588, 20.907], [4.793, 1.952, 24.569], [8.725, 9.137, 20.725], [10.084, 7.192, 22.629], [4.833, 7.197, 22.608], [5.397, 2.798, 15.01], [6.108, 1.957, 20.528], [8.675, 5.448, 23.113], [1.571, 5.987, 17.537], [8.674, 1.948, 23.113], [0.842, 7.193, 24.208], [7.56, 7.2, 22.818], [6.083, 0.2, 24.201], [4.792, 8.95, 24.565], [2.164, 8.714, 19.347], [0.844, 3.692, 24.208], [2.304, 0.192, 22.807], [4.832, 3.695, 22.612], [6.229, 10.153, 19.032], [8.895, 6.94, 18.529], [3.613, 5.421, 20.964], [6.084, 3.699, 24.2], [9.204, 1.845, 20.82], [4.027, 8.89, 20.836], [7.232, 5.45, 24.63], [3.552, 2.032, 20.715], [2.306, 3.695, 22.81], [10.047, 8.948, 24.585], [3.176, 6.757, 16.509], [3.407, 0.126, 18.925], [1.994, 1.942, 24.625], [6.305, 4.008, 18.817], [6.084, 7.2, 24.197], [6.151, 5.392, 20.847], [10.025, 7.935, 14.656], [4.894, 7.031, 20.515], [7.65, 5.533, 19.379], [0.464, 10.307, 16.268], [3.424, 1.945, 23.093], [7.235, 1.951, 24.635], [7.556, 0.202, 22.819], [5.045, 3.709, 20.475], [7.232, 8.951, 24.631], [3.422, 5.447, 23.093], [4.852, 0.324, 20.421], [2.304, 7.195, 22.806], [8.674, 8.951, 23.111], [6.544, 7.431, 19.486], [1.337, 3.726, 19.795], [3.76, 4.047, 18.779], [4.831, 0.198, 22.612], [10.052, 1.942, 24.581], [10.082, 0.188, 22.626], [7.925, 8.708, 18.829], [5.275, 3.931, 16.991], [0.542, 2.291, 14.883], [10.024, 6.44, 16.538], [3.707, 7.062, 18.752], [8.931, 10.2, 14.327], [10.08, 4.175, 16.143], [0.378, 9.278, 18.549], [4.867, 10.188, 16.901], [10.124, 5.494, 11.31], [2.578, 8.85, 16.878], [7.529, 9.07, 13.156], [6.797, 2.183, 15.265], [9.693, 3.359, 12.889], [7.944, 6.695, 11.992], [7.859, 2.213, 14.182], [1.635, 2.889, 17.045], [7.586, 1.961, 18.637], [0.811, 1.136, 18.951], [0.28, 2.83, 16.288], [9.842, 1.825, 17.046], [4.595, 2.05, 17.643], [3.021, 0.622, 15.69], [2.822, 2.815, 13.994]]}, "structure_after_r2SCAN": {"cell_angstrom": [10.5, 10.5, 30.0], "elements": "Si O O O O O Si O O O O O Si Si O Si O O O Si O O O Si O Si Si Si O O Si Si O Si Si Si O O O Si Si O Si O O Si O O O O O Si O Si O O O O Si O Si O Si O O O O O O O O O O O O O O O Hf Hf O O O O O Hf Hf Hf Hf O O O O O O O Hf O Hf Hf O Hf O Hf Hf O O O O O Hf O O O O O O Hf O O O Hf O O Hf Hf O Hf O O Hf O Hf Hf O Hf O O O O O O Hf Hf O La O La O O La O O O P La O O O La O P O O O La", "tags": "1101111100111111100001001000011101100010000010000010101010100010111001111112221212212121112122112122222122211121121221121211111222122122111222111111111111111111111111", "positions_angstrom": [[0.755, 1.13, 11.527], [1.113, 7.504, 12.304], [5.498, 1.942, 7.934], [5.53, 7.61, 12.027], [10.101, 0.622, 12.539], [3.682, 7.685, 10.14], [2.515, 6.772, 9.559], [1.756, 9.534, 14.005], [8.62, 5.064, 6.834], [3.021, 6.167, 8.14], [1.977, 0.155, 11.123], [1.192, 4.92, 13.098], [4.971, 8.421, 10.73], [0.995, 8.103, 13.784], [4.897, 8.052, 15.802], [6.419, 7.443, 15.843], [6.77, 1.074, 15.698], [2.45, 4.68, 5.931], [6.457, 4.384, 8.163], [3.416, 8.642, 6.395], [3.221, 0.674, 7.574], [8.236, 5.937, 9.374], [1.993, 8.897, 7.191], [6.089, 3.212, 7.112], [6.474, 6.12, 16.813], [8.752, 9.887, 7.456], [2.376, 6.126, 6.626], [6.188, 8.374, 7.946], [5.011, 3.895, 6.108], [3.855, 1.623, 10.038], [1.063, 5.921, 11.858], [3.553, 0.65, 11.312], [9.232, 0.253, 6.157], [8.479, 5.721, 10.953], [10.412, 0.563, 17.472], [0.744, 7.982, 7.718], [3.233, 3.182, 7.927], [9.786, 8.64, 7.629], [1.13, 7.587, 9.25], [7.53, 5.58, 7.95], [8.826, 3.444, 6.735], [0.48, 1.343, 7.774], [0.002, 1.269, 6.215], [3.533, 9.895, 5.365], [2.18, 5.676, 10.704], [3.462, 3.5, 6.328], [7.404, 2.807, 6.264], [4.726, 8.61, 7.328], [8.807, 0.345, 8.776], [3.287, 2.171, 5.421], [6.888, 7.015, 14.331], [3.953, 1.818, 8.476], [1.374, 2.482, 12.135], [2.821, 0.724, 5.968], [1.747, 7.104, 14.824], [9.991, 2.781, 5.808], [3.842, 1.429, 12.667], [9.069, 2.975, 8.277], [6.953, 7.73, 12.821], [6.768, 6.92, 7.528], [9.789, 1.638, 8.835], [0.836, 6.633, 6.788], [1.909, 10.18, 15.486], [7.237, 9.408, 7.282], [4.531, 9.883, 11.196], [10.354, 1.814, 10.314], [8.869, 0.321, 18.063], [3.229, 7.18, 5.714], [1.272, 0.677, 5.454], [7.954, 4.35, 11.565], [7.33, 8.682, 16.463], [6.1, 8.512, 9.561], [1.343, 7.349, 19.753], [8.792, 5.608, 20.652], [8.854, 4.257, 18.53], [10.002, 5.751, 24.257], [1.945, 5.757, 24.296], [7.513, 4.009, 22.488], [2.675, 2.443, 18.389], [0.797, 0.501, 23.877], [7.186, 3.459, 16.215], [10.039, 4.0, 22.3], [1.946, 9.25, 24.296], [3.891, 5.269, 15.725], [4.747, 5.763, 24.238], [10.187, 10.741, 20.207], [3.377, 9.255, 22.762], [9.908, 3.992, 20.173], [2.184, 5.768, 19.073], [1.367, 9.908, 20.584], [4.748, 2.262, 24.24], [8.694, 9.444, 20.432], [10.039, 7.503, 22.3], [4.788, 7.507, 22.28], [5.368, 3.043, 14.776], [6.04, 2.245, 20.234], [8.63, 5.758, 22.784], [1.542, 6.219, 17.239], [8.63, 2.258, 22.784], [0.797, 7.503, 23.879], [7.515, 7.51, 22.489], [6.038, 0.511, 23.872], [4.747, 9.26, 24.236], [2.108, 9.01, 19.031], [0.799, 4.002, 23.879], [2.259, 0.503, 22.478], [4.787, 4.006, 22.283], [6.18, 10.455, 18.718], [8.838, 7.23, 18.191], [3.561, 5.718, 20.652], [6.04, 4.01, 23.871], [9.148, 2.158, 20.494], [3.965, 9.193, 20.526], [7.187, 5.76, 24.301], [3.49, 2.333, 20.394], [2.262, 4.006, 22.481], [10.002, 9.259, 24.256], [3.133, 7.023, 16.223], [3.364, 0.405, 18.601], [1.949, 2.252, 24.296], [6.25, 4.253, 18.538], [6.04, 7.51, 23.868], [6.078, 5.696, 20.5], [9.987, 8.217, 14.381], [4.84, 7.339, 20.189], [7.56, 5.828, 19.022], [0.382, 10.549, 15.974], [3.378, 2.255, 22.764], [7.19, 2.262, 24.306], [7.511, 0.512, 22.49], [4.986, 3.996, 20.158], [7.187, 9.262, 24.302], [3.378, 5.758, 22.764], [4.799, 0.613, 20.085], [2.259, 7.506, 22.477], [8.629, 9.261, 22.782], [6.52, 7.777, 19.246], [1.265, 4.024, 19.511], [3.703, 4.346, 18.457], [4.786, 0.508, 22.283], [10.007, 2.252, 24.252], [10.038, 0.499, 22.297], [7.908, 8.995, 18.538], [5.212, 4.222, 16.723], [0.529, 2.495, 14.636], [10.018, 6.681, 16.232], [3.664, 7.346, 18.438], [8.761, 10.401, 14.204], [10.018, 4.417, 15.804], [0.303, 9.558, 18.256], [4.829, 10.46, 16.579], [10.114, 5.589, 11.192], [2.512, 9.11, 16.608], [7.31, 9.266, 13.087], [6.787, 2.498, 15.057], [9.707, 3.444, 12.655], [8.045, 6.986, 11.888], [7.805, 2.417, 13.944], [1.58, 3.206, 16.761], [7.509, 2.225, 18.322], [0.785, 1.41, 18.63], [0.237, 3.095, 15.998], [9.795, 2.102, 16.767], [4.559, 2.334, 17.371], [2.919, 0.914, 15.5], [2.85, 3.02, 13.812]]}, "run_times": ["melt and quench of 2 cells with the learned potential PET-MAD, 64 runs (166 atoms): 2,518 to 6,995 s each on 4 vCPUs (AMD EPYC, Intel Xeon).", "r²SCAN relaxation, 128 runs (166 atoms): 120 to 967 s each on 16 vCPUs (AMD EPYC, Intel Xeon).", "HSE06 single point, 4 runs (166 atoms): 465 to 1,938 s each on 16 vCPUs (AMD EPYC, Intel Xeon)."]}